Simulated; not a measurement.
{"formula": "Cs2NaAlF6", "space_group": "R-3m", "property": "surface energy and band edges", "of": {"face": "(0 0 0 1)", "terminations": ["half a plane of Na, with Cs at 0.48 Å beneath it as cut", "half a plane of Na, with CsF3 at 1.81 Å beneath it as cut"]}, "method": {"name": "r²SCAN on a slab, with HSE06 for the band edges that are marked so", "program": "dft", "known_error": "In our tests on ten faces, ionisation energies were on average 0.4 eV off in HSE06 and 0.8 in r²SCAN, and up to 1.1 and 1.7 too low (MgO), and seven faces' affinities 0.3 and 0.4 eV off on average, and up to 0.9 and 1.2; the surface energy is untested."}, "notes": ["The band edges are the crystal's own, and leave out the face's states in the gap, which either side may hold.", "The cut leaves half of one plane on each side, and a face that ends in a whole plane can have very different values.", "The cut breaks 18.2 Cs–F (3.12 to 3.15 Å) and 9.1 Na–F (2.29 to 2.34 Å) bonds per nm², for the two new faces together.", "The slab's two sides differ, so its energy and stress are their means, and any pair of numbers is in the order of the terminations.", "The slab is bare and stoichiometric. A learned potential (PET-OMat) chose its cut and starting positions, from which r²SCAN relaxed it, with its middle held. A reconstruction may have been missed.", "The remaining notes are on the crystal's structure and ground state.", "The gap of a halide in r²SCAN is typically 25 to 35% too narrow, by our tests."], "caution": "Some of these results are doubtful; see the notes after them.", "values": {"mean_surface_energy_J_per_m2": 0.48, "ionisation_energy_eV": [6.57, 5.64], "electron_affinity_eV": [-1.41, -2.33], "ionisation_energy_hse06_eV": [7.65, 6.73], "electron_affinity_hse06_eV": [-1.55, -2.47], "filled_surface_states_above_valence_top_eV": 0.44, "mean_tensile_surface_stress_averaged_over_directions_N_per_m": 0.0, "outer_atoms_move_out_from_slab_middle_A": [{"Na": -0.37}, {"Na": -0.18}]}, "structure": {"cell": {"a": 6.168, "c": 29.746}, "sites": [["Cs", "6c", 0, 0, 0.128], ["Cs", "6c", 0, 0, 0.2808], ["Na", "6c", 0, 0, 0.402], ["Al", "3a", 0, 0, 0], ["Al", "3b", 0, 0, 0.5], ["F", "18h", 0.1368, 0.8632, 0.4635], ["F", "18h", 0.1411, 0.8589, 0.035]], "relaxed_in": "r²SCAN", "starting_structure": "a measured one from the Crystallography Open Database", "slab": {"atoms": 120, "thickness_A": 29.7, "surface_cell": {"a": 6.17, "b": 10.68, "gamma": 90.0}}}, "ground_state": {"method": "r²SCAN", "program": "dft", "energy_above_hull_meV_per_atom": 0, "magnetic_order": "none"}, "notes_on_the_results": {"notes": ["The slab's lowest empty level lies 2.7 eV below the crystal's conduction band. It isn't counted as a state of the face, since it is bound by under 0.7 eV, if at all, and so probably spreads into the vacuum.", "The gap is wider than any in our tests, so the band edges may be off by more than in those.", "The remaining notes are on the crystal's structure and ground state.", "Learned potentials relaxed some other structures of this formula and put them higher, and DFT didn't calculate them, so one may still be lower."]}, "run_times": {"this_property": ["The learned potential PET-OMat, first guess at the structure, which DFT may not use (20 atoms): 9 s on 4 vCPUs (Intel Xeon).", "The learned potential PET-OMat, screening and relaxations of candidate slabs, 3 runs (at most 128 atoms): from 2.4 min (1 face) to 9.4 min (14 faces) on 16 vCPUs (AMD EPYC), summing to 15 min.", "r²SCAN relaxation in a fixed cell, 6 runs (cell with vacuum): from 29 s (60 atoms, 6 k-points, 4 steps) to 2.1 min (120 atoms, 4 k-points, 7 steps) on 16 vCPUs (AMD EPYC), summing to 6.7 min.", "r²SCAN single point, 16 runs: from 10 s (40 atoms, 20 k-points) to 2.5 min (60 atoms, 81 k-points, cell with vacuum) on 16 vCPUs (AMD EPYC), summing to 13 min.", "r²SCAN single point, 2 runs (20 atoms, 40 k-points): 12 to 17 s each on 4 vCPUs (AMD EPYC).", "r²SCAN single point with band energies, 3 runs (bands at 14 k-points, cell with vacuum): from 62 s (80 atoms, 8 k-points) to 3.1 min (120 atoms, 4 k-points) on 16 vCPUs (AMD EPYC), summing to 6.8 min.", "r²SCAN single point with band energies (20 atoms, 25 k-points, bands at 1 k-point): 9 s on 4 vCPUs (AMD EPYC).", "HSE06 single point with band energies (20 atoms, 25 k-points, bands at 1 k-point): 13 s on 16 vCPUs (AMD EPYC).", "HSE06 single point, 3 runs (cell with vacuum): from 69 s (60 atoms, 4 k-points) to 1.9 min (80 atoms, 4 k-points) on 16 vCPUs (AMD EPYC), summing to 4.4 min.", "Together these used 12 vCPU-hours.", "These runs were for 4 cuts of its faces together."]}}